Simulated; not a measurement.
{"formula": "La6SnAs2Te3", "space_group": "C2/m", "property": "Bader charges", "method": {"name": "r²SCAN+rVV10, with Bader's analysis of the density", "program": "our DFT code", "known_error": "In our tests on over 100 crystals, our DFT code's and VASP's mean charges of an element differed by 0.01 e in the median, and by about 0.3 e at most, in perchlorates, where our DFT code's match a calculation with all the electrons."}, "notes": ["Sites are numbered by element in the order of the structure's list, and are given only where an element's atoms differ by 0.05 e or more.", "A Bader charge is not an oxidation state: in a salt it's usually smaller, and in an alloy it also counts how the atoms share the space.", "Our own script averages the atoms' charges, and gives any maximum of the density on a bond between two like atoms of a non-metal or metalloid to those atoms.", "Electrons between the atoms, as in an electride, count as an atom's unless the density has a maximum there.", "The values leave out spin–orbit coupling."], "structure": {"cell": {"a": 19.766, "b": 4.502, "c": 9.076, "beta": 104.02}, "sites": [["La", "4i", 0.1653, 0, 0.1002], ["La", "4i", 0.1725, 0, 0.5695], ["La", "4i", 0.4932, 0, 0.7524], ["Sn", "2a", 0, 0, 0], ["As", "4i", 0.3314, 0, 0.6637], ["Te", "2c", 0, 0, 0.5], ["Te", "4i", 0.3346, 0, 0.1682]], "relaxed_in": "r²SCAN+rVV10", "starting_structure": "a calculated one from the Alexandria database"}, "values": {"mean_charges_e": {"La": 1.57, "Sn": -1.78, "As": -1.79, "Te": -1.36}, "charges_of_unlike_sites_e": {"La1": 1.58, "La2": 1.61, "La3": 1.52}, "mean_basin_volumes_Å3": {"La": 24.3, "Sn": 42.9, "As": 36.9, "Te": 43.2}}, "ground_state": {"method": "r²SCAN+rVV10", "program": "our DFT code", "energy_above_hull_meV_per_atom": 10, "magnetic_order": "none"}, "run_times": {"this_property": ["Our DFT code, r²SCAN+rVV10 single point with Bader charges (12 atoms, 270 k-points): 32 s on 16 vCPUs (AMD EPYC)."]}}